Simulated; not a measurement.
{"formula": "K4Y3MnTe8", "space_group": "R-3m", "property": "relaxed structure and formation energy", "method": {"name": "r²SCAN+rVV10", "program": "dft"}, "notes": ["A learned potential took the relaxation's first steps, and DFT finished it. No distortion of lower symmetry was looked for, except any that an order of spins or orbitals brings, so the crystal may be unstable against one.", "The values with spin–orbit coupling rest on a further run, with no atom moved and the spins started along c. All the others leave it out.", "The hull is built from a list of measured and predicted phases of these elements, in the same method. Most of those were relaxed by a learned potential and then loosely by DFT, which in a few left the potential's cell as it was.", "In our tests the cohesive energies of 22 transition metals missed by 0.4 eV per atom on average, and a compound carries its elements' errors in proportion.", "The states at the Fermi level are averaged over about 0.1 eV.", "A label such as K1 counts that element's sites, in the structure's order.", "Our list of phases has no other structure of this formula, so none was compared.", "r²SCAN+rVV10 can give a metal moments that are too large, or that the real one lacks, and can choose the wrong order."], "caution": "Some of these results are doubtful; see the notes after them.", "values": {"formation_energy_eV_per_atom": -1.408, "energy_above_hull_meV_per_atom": 53, "cohesive_energy_eV_per_atom": 3.92, "band_gap_eV": 0.0, "states_at_fermi_level_per_eV_per_atom": 0.23, "unenhanced_sommerfeld_coefficient_mJ_per_K2_per_mol_of_atoms": 0.54, "density_g_per_cm3": 4.58, "volume_Å3_per_atom": 34.0, "magnetic_order": "ferromagnetic", "kind_of_order_is_decided_in_this_method": false, "net_moment_μB_per_formula_unit": 4.01, "formation_energy_with_spin_orbit_eV_per_atom": -1.403, "band_gap_with_spin_orbit_eV": 0.0, "states_at_fermi_level_with_spin_orbit_per_eV_per_atom": 0.3, "dimensions_of_bonding": 3, "is_polar": false, "nearest_neighbours_Å": {"Mn–Te": 2.94, "Y–Te": 3.08, "K–Te": 3.44}, "neighbours": {"K1": "6 Te at 3.58 Å [KTe₆ octahedron, angles 80 to 100°]", "K2": "6 Te (2 at 3.44 and 4 at 3.46 Å) [KTe₆ octahedron, angles 75 to 105°]", "Y": "6 Te at 3.08 Å [YTe₆ octahedron, angles 84 to 96°]", "Mn": "6 Te at 2.94 Å [MnTe₆ octahedron]", "Te1": "3 Y at 3.08 Å and 3 K at 3.44 Å", "Te2": "1 Mn at 2.94 Å, 2 Y at 3.08 Å and 3 K (2 at 3.46 and 1 at 3.58 Å)"}, "lowest_mixture_of_other_formulas": [{"formula": "KYTe2", "space_group": "R-3m", "share_of_atoms": 0.75, "formation_energy_eV_per_atom": -1.666, "structure_is_from": "the Materials Project"}, {"formula": "K2Mn3Te4", "space_group": "Ibam", "share_of_atoms": 0.188, "formation_energy_eV_per_atom": -0.887, "structure_is_by_analogy": true}, {"formula": "K2Te5", "space_group": "C2/m", "share_of_atoms": 0.036, "formation_energy_eV_per_atom": -0.619, "structure_is_by_analogy": true}, {"formula": "K2Te3", "space_group": "Pnma", "share_of_atoms": 0.026, "formation_energy_eV_per_atom": -0.858, "structure_is_from": "the Materials Project"}], "energy_above_that_mixture_meV_per_atom": 53}, "structure": {"cell": {"a": 8.802, "c": 24.321}, "sites": [["K", "3a", 0, 0, 0], ["K", "9e", 0.5, 0, 0], ["Y", "9d", 0.5, 0, 0.5], ["Mn", "3b", 0, 0, 0.5], ["Te", "6c", 0, 0, 0.2381], ["Te", "18h", 0.1594, 0.8406, 0.568]], "relaxed_in": "r²SCAN+rVV10", "before_relaxation": {"source": "a calculated one from the Alexandria database", "space_group": "R-3m", "cell": {"a": 8.86, "c": 24.717}, "sites": [["K", "3a", 0, 0, 0], ["K", "9e", 0.5, 0, 0], ["Y", "9d", 0.5, 0, 0.5], ["Mn", "3b", 0, 0, 0.5], ["Te", "6c", 0, 0, 0.2372], ["Te", "18h", 0.158, 0.842, 0.5666]]}}, "notes_on_the_results": {"notes": ["Through its 6 Te, Y shares edges with 4 Y and 2 Mn. Through its 6 Te, Mn shares edges with 6 Y. That count leaves out K.", "The formation energy is relative to bcc K, hcp Y (ferromagnetic in r²SCAN+rVV10, unlike the real metal; the moments lower that metal by about 40 meV per Y atom), antiferromagnetic δ-Mn (lower in r²SCAN+rVV10 than its usual form) and trigonal Te.", "The magnetic order is undecided, since the lowest states are too close to rank with confidence.", "The Mn ions lie on a symmetry axis and, by a rough count from the net moment, may have their d level partly filled. Uniform strains that split it led to no clearly lower state, but no run started from a Jahn–Teller distortion that alternates from ion to ion. So r²SCAN+rVV10 could have missed a gap that needs such a distortion, or an order of the orbitals or charges.", "Its Fermi level lies about 0.2 eV below a gap of about 1.3 eV, with 1 hole between them for every 16 atoms."], "on_the_method": {"known_error": "On compounds with a large volume per atom in our tests, it missed measured formation enthalpies by 0.06 eV per atom and volumes by 1.7% on average. Its competing phases and elements may have used any of our builds. Put on one zero, their energies agreed within 0.13 meV per atom in nine of ten, but about one magnetic run in fifty ended in another state."}}, "run_times": {"relaxation_and_ground_state": ["The learned potential PET-OMat, first guess at the structure, which DFT may not use (16 atoms): 10 s on 4 vCPUs (AMD EPYC).", "r²SCAN+rVV10 single point, 2 runs (16 atoms, 25 k-points, spin-polarised): 30 s and 32 s (light settings) on 4 vCPUs (Intel Xeon).", "r²SCAN+rVV10 single point, 10 runs (spin-polarised): from 11 s (16 atoms, 25 k-points, light settings) to 1.9 min (64 atoms, 16 k-points, light settings) on 16 vCPUs (Intel Xeon), summing to 8.1 min.", "r²SCAN+rVV10 relaxation (16 atoms, 108 k-points, spin-polarised, 5 steps): 36 s on 16 vCPUs (Intel Xeon).", "r²SCAN+rVV10 single point with band energies, 2 runs (16 atoms, 8×8×8 k-mesh, spin-polarised): 46 s (bands at 7 k-points) and 1.7 min (bands at 60 k-points) on 16 vCPUs (Intel Xeon).", "r²SCAN+rVV10 single point with density of states (16 atoms, 50 k-points, 400-point k-mesh for the density of states, spin-polarised): 33 s on 16 vCPUs (Intel Xeon).", "r²SCAN+rVV10+SOC single point with density of states (16 atoms, 50 k-points, 400-point k-mesh for the density of states): 95 s on 16 vCPUs (Intel Xeon).", "Together these used 3.6 vCPU-hours."]}}